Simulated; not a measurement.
{"formula": "Sr3Ca2Mg4", "space_group": "P-3m1", "property": "magnetic moments under pressure", "method": {"name": "r²SCAN, from cells of slightly less and more volume with the shape and atoms relaxed, at 0 K", "program": "dft", "known_error": "In our tests of r²SCAN on three strongly magnetic metals, the net moment's fall with pressure was within 12% of the measured one in two of them, but three times too small in YFe₂, and in 29 crystals whose d ln m/d ln V was 1 or more, another meta-GGA found no magnetic order in half, and typically differed by a factor of two in the rest."}, "caution": "The crystal's structure or ground state is in some doubt; see the notes after the results.", "values": {"log_moment_slope_with_log_volume": -1.96, "hydrostatic_bulk_modulus_GPa": 20.4}, "structure": {"cell": {"a": 5.895, "c": 10.871}, "sites": [["Sr", "1a", 0, 0, 0], ["Sr", "2d", "1/3", "2/3", 0.4188], ["Ca", "2d", "1/3", "2/3", 0.7908], ["Mg", "2c", 0, 0, 0.3426], ["Mg", "2d", "1/3", "2/3", 0.1015]], "relaxed_in": "r²SCAN", "starting_structure": "a calculated one from the Alexandria database"}, "ground_state": {"method": "r²SCAN", "program": "dft", "energy_above_hull_meV_per_atom": 72, "magnetic_order": "ferromagnetic", "kind_of_order_is_decided_in_this_method": false}, "notes_on_the_results": {"notes": ["With 2% less and more volume (steps of 0.02 in ln V), and the shape and atoms relaxed, in the same magnetic order, the pressure changes by +0.42 and −0.39 GPa, which is a bulk modulus of 20.4 GPa. Each 1% of volume changes a by 0.33% and c by 0.35%.", "The integral of the spin density's size, which is 0.08 μB per atom, changes by +3.92% when squeezed and by −3.92% when stretched, so d ln m/d ln V is −1.96. The net moment changes by +0.055 and −0.062 μB per formula unit.", "The remaining notes are on the crystal's structure and ground state.", "The magnetic order is undecided, since no order with opposed spins was tried. DFT often gives a metal weak moments that the real one lacks, so this one's may not be real."]}, "run_times": {"this_property": ["r²SCAN relaxation in a fixed cell, 7 runs (9 atoms, 375 k-points, spin-polarised): from 17 s (2 steps) to 58 s (5 steps) on 16 vCPUs, summing to 4.6 min."]}}